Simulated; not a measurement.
{"material": "amorphous Ti₀.₉B₀.₁O₁.₉₅ on GaN", "family": "amorphous insulators on GaN and silicon carbide", "design": {"channel": "GaN", "host": "Ti", "guest": "B", "share": 0.1, "nitrogen": 0}, "what": "one periodic stack of amorphous Ti₀.₉B₀.₁O₁.₉₅ and GaN(0001), with two interfaces", "formula": "Ga120Ti34B4H18N120O83", "method": "Quenched from the melt with the learned potential PET-MAD, and partly relaxed in r²SCAN with the channel's inner planes held. The barriers use this stack's line-up, HSE06 edges for the channel, and dielectric-dependent PBE0 edges for the vibrating glass. The channel is two mirrored halves, whose backs are capped with hydrogen and face each other across a gap.", "check_against_measurements": {"summary": "Barriers for holes were compared with 18 photoemission values from three groups, mostly of simple oxides on GaN. A change of insulator within one group's values was 0.63 eV off, against 1.03 eV for predicting no change, but among the metal oxides alone it was hardly better than predicting no change. Barriers for electrons failed the same check (1.6 eV off, no better than no change), and oxynitrides, the interface's own dipole and the other properties are unchecked.", "properties": {"barrier for holes": {"bar": "missed, with an error in a change of 0.63 eV, where 0.5 was allowed and predicting no change gives 1.03", "least_change_taken_as_resolved": "0.65 eV"}}, "failed": {"barrier for electrons": "an error in a change of 1.63 eV, against a bar of 0.50 and 1.60 for predicting no change"}}, "known_limit": "Against 12 measured cases on GaN and SiC, ten of this method's conduction edges were within about 0.8 eV, as often high as low. MgO's was about 3 eV too low, and that of an oxide of Al and Ti 1.5 eV too high. So a change in the barrier for electrons between insulators was no better than predicting none.", "caveats": ["By our own rule, a cell is partly crystallised if its cations' strongest Bragg peak is over half a perfect crystal's. Glassy ones have 0.15 to 0.4 of it, and some lie between.", "The hybrid's gaps of these glasses can miss those of real films by about 2 eV either way. Silica's is 9.9 eV against a measured 8.9 (Afanas'ev and Stesmans, 2000), and MgO's barriers on GaN are 2.3 eV for holes and 0.1 for electrons, against a measured 1.2 and 2.8 (Supardan and colleagues, 2019)."], "against_photoemission": "This very pair wasn't compared. In the check's TiO₂ on GaN, the insulator's conduction edge over the channel's valence edge is 0.53 eV above one group's measured value, and the barrier for holes is 0.34 eV above one group's measured value. This design may miss by another amount.", "quench_ps": 14.1, "partly_crystallised": false, "strongest_bragg_peak_of_the_cations": 0.225, "barriers_ev": {"electrons": 0.571, "holes": 0.942}, "r2scan_gap_at_one_k_point_ev": 2.258, "largest_force_left_ev_angstrom": 0.068, "structure_from_learned_potential": {"lattice_angstrom": [[9.567, 5.524, 0.0], [-9.567, 5.524, 0.0], [0.0, 0.0, 45.239]], "sites_fractional": [["Ga", 0.0029, 0.501, 0.6205], ["Ga", 0.1644, 0.8321, 0.6218], ["Ga", 0.0029, 0.0024, 0.6185], ["Ga", 0.166, 0.3354, 0.6178], ["Ga", 0.3356, 0.666, 0.62], ["Ga", 0.3292, 0.165, 0.6176], ["Ga", 0.498, 0.4945, 0.6179], ["Ga", 0.6677, 0.8362, 0.6206], ["Ga", 0.4929, 0.9935, 0.6224], ["Ga", 0.6641, 0.3281, 0.6187], ["Ga", 0.8352, 0.671, 0.6212], ["Ga", 0.8309, 0.1721, 0.6215], ["N", 0.1694, 0.6687, 0.6067], ["N", 0.3309, 0.9978, 0.6061], ["N", 0.1668, 0.1701, 0.6044], ["N", 0.3342, 0.5009, 0.6046], ["N", 0.5, 0.8335, 0.606], ["N", 0.4997, 0.3284, 0.6045], ["N", 0.6655, 0.6666, 0.6069], ["N", 0.8352, 0.005, 0.6074], ["N", 0.6606, 0.1585, 0.6062], ["N", 0.8328, 0.5001, 0.6076], ["N", 0.0011, 0.8342, 0.6053], ["N", 0.997, 0.3324, 0.6053], ["Ga", 0.1674, 0.6674, 0.5633], ["Ga", 0.3332, 0.9989, 0.5631], ["Ga", 0.1667, 0.1672, 0.5619], ["Ga", 0.3334, 0.5006, 0.5621], ["Ga", 0.4999, 0.8337, 0.5631], ["Ga", 0.5, 0.3324, 0.5619], ["Ga", 0.667, 0.6672, 0.5632], ["Ga", 0.8336, 0.0013, 0.5634], ["Ga", 0.6655, 0.1644, 0.5631], ["Ga", 0.8336, 0.5005, 0.5635], ["Ga", 0.0008, 0.8333, 0.5628], ["Ga", 0.999, 0.3329, 0.5626], ["N", 0.0, 0.5, 0.5486], ["N", 0.1667, 0.8333, 0.5486], ["N", 0.0, 0.0, 0.5486], ["N", 0.1667, 0.3333, 0.5486], ["N", 0.3333, 0.6667, 0.5486], ["N", 0.3333, 0.1667, 0.5486], ["N", 0.5, 0.5, 0.5486], ["N", 0.6667, 0.8333, 0.5486], ["N", 0.5, 0.0, 0.5486], ["N", 0.6667, 0.3333, 0.5486], ["N", 0.8333, 0.6667, 0.5486], ["N", 0.8333, 0.1667, 0.5486], ["Ga", 0.0, 0.5, 0.5054], ["Ga", 0.1667, 0.8333, 0.5054], ["Ga", 0.0, 0.0, 0.5054], ["Ga", 0.1667, 0.3333, 0.5054], ["Ga", 0.3333, 0.6667, 0.5054], ["Ga", 0.3333, 0.1667, 0.5054], ["Ga", 0.5, 0.5, 0.5054], ["Ga", 0.6667, 0.8333, 0.5054], ["Ga", 0.5, 0.0, 0.5054], ["Ga", 0.6667, 0.3333, 0.5054], ["Ga", 0.8333, 0.6667, 0.5054], ["Ga", 0.8333, 0.1667, 0.5054], ["N", 0.1667, 0.6667, 0.4912], ["N", 0.3333, 1.0, 0.4912], ["N", 0.1667, 0.1667, 0.4912], ["N", 0.3333, 0.5, 0.4912], ["N", 0.5, 0.8333, 0.4912], ["N", 0.5, 0.3333, 0.4912], ["N", 0.6667, 0.6667, 0.4912], ["N", 0.8333, 1.0, 0.4912], ["N", 0.6667, 0.1667, 0.4912], ["N", 0.8333, 0.5, 0.4912], ["N", 0.0, 0.8333, 0.4912], ["N", 1.0, 0.3333, 0.4912], ["Ga", 0.1667, 0.6667, 0.448], ["Ga", 0.3333, 1.0, 0.448], ["Ga", 0.1667, 0.1667, 0.448], ["Ga", 0.3333, 0.5, 0.448], ["Ga", 0.5, 0.8333, 0.448], ["Ga", 0.5, 0.3333, 0.448], ["Ga", 0.6667, 0.6667, 0.448], ["Ga", 0.8333, 1.0, 0.448], ["Ga", 0.6667, 0.1667, 0.448], ["Ga", 0.8333, 0.5, 0.448], ["Ga", 0.0, 0.8333, 0.448], ["Ga", 1.0, 0.3333, 0.448], ["N", 0.0, 0.5, 0.4338], ["N", 0.1667, 0.8333, 0.4338], ["N", 0.0, 0.0, 0.4338], ["N", 0.1667, 0.3333, 0.4338], ["N", 0.3333, 0.6667, 0.4338], ["N", 0.3333, 0.1667, 0.4338], ["N", 0.5, 0.5, 0.4338], ["N", 0.6667, 0.8333, 0.4338], ["N", 0.5, 0.0, 0.4338], ["N", 0.6667, 0.3333, 0.4338], ["N", 0.8333, 0.6667, 0.4338], ["N", 0.8333, 0.1667, 0.4338], ["Ga", 0.0, 0.5, 0.3906], ["Ga", 0.1667, 0.8333, 0.3906], ["Ga", 0.0, 0.0, 0.3906], ["Ga", 0.1667, 0.3333, 0.3906], ["Ga", 0.3333, 0.6667, 0.3906], ["Ga", 0.3333, 0.1667, 0.3906], ["Ga", 0.5, 0.5, 0.3906], ["Ga", 0.6667, 0.8333, 0.3906], ["Ga", 0.5, 0.0, 0.3906], ["Ga", 0.6667, 0.3333, 0.3906], ["Ga", 0.8333, 0.6667, 0.3906], ["Ga", 0.8333, 0.1667, 0.3906], ["N", 0.1667, 0.6667, 0.3764], ["N", 0.3333, 1.0, 0.3764], ["N", 0.1667, 0.1667, 0.3764], ["N", 0.3333, 0.5, 0.3764], ["N", 0.5, 0.8333, 0.3764], ["N", 0.5, 0.3333, 0.3764], ["N", 0.6667, 0.6667, 0.3764], ["N", 0.8333, 1.0, 0.3764], ["N", 0.6667, 0.1667, 0.3764], ["N", 0.8333, 0.5, 0.3764], ["N", 0.0, 0.8333, 0.3764], ["N", 1.0, 0.3333, 0.3764], ["H", 0.3333, 1.0, 0.3539], ["H", 0.1667, 0.1667, 0.3539], ["H", 0.3333, 0.5, 0.3539], ["H", 0.5, 0.8333, 0.3539], ["H", 0.6667, 0.6667, 0.3539], ["H", 0.6667, 0.1667, 0.3539], ["H", 0.8333, 0.5, 0.3539], ["H", 0.0, 0.8333, 0.3539], ["H", 1.0, 0.3333, 0.3539], ["Ga", 0.997, 0.4998, 0.9995], ["Ga", 0.164, 0.8366, 0.9992], ["Ga", 0.9983, 0.0008, 0.9983], ["Ga", 0.1619, 0.3339, 0.9998], ["Ga", 0.3331, 0.6667, 0.9981], ["Ga", 0.3328, 0.1685, 0.0004], ["Ga", 0.4942, 0.4975, 0.0039], ["Ga", 0.6633, 0.8311, 0.9993], ["Ga", 0.4995, 0.004, 0.9997], ["Ga", 0.6669, 0.3353, 0.0021], ["Ga", 0.8341, 0.6702, 0.0028], ["Ga", 0.8289, 0.1692, 0.9991], ["N", 0.1657, 0.6683, 0.012], ["N", 0.3326, 0.0015, 0.0141], ["N", 0.1645, 0.1677, 0.0134], ["N", 0.3258, 0.4997, 0.0153], ["N", 0.4982, 0.8357, 0.0132], ["N", 0.4987, 0.3318, 0.0152], ["N", 0.6647, 0.6661, 0.0151], ["N", 0.8305, 0.001, 0.0122], ["N", 0.6652, 0.168, 0.0151], ["N", 0.8335, 0.5015, 0.0154], ["N", 0.0001, 0.8385, 0.0149], ["N", 0.9948, 0.3336, 0.0145], ["Ga", 0.1668, 0.6669, 0.0563], ["Ga", 0.3336, 0.0002, 0.0571], ["Ga", 0.1662, 0.1668, 0.0568], ["Ga", 0.3312, 0.5, 0.0578], ["Ga", 0.4997, 0.8336, 0.0567], ["Ga", 0.4997, 0.3324, 0.0581], ["Ga", 0.6668, 0.6671, 0.058], ["Ga", 0.8333, 0.0004, 0.0564], ["Ga", 0.6668, 0.1665, 0.0577], ["Ga", 0.8339, 0.4999, 0.0579], ["Ga", 0.001, 0.835, 0.0576], ["Ga", 0.9991, 0.3333, 0.0572], ["N", 0.0, 0.5, 0.0716], ["N", 0.1667, 0.8333, 0.0716], ["N", 0.0, 0.0, 0.0716], ["N", 0.1667, 0.3333, 0.0716], ["N", 0.3333, 0.6667, 0.0716], ["N", 0.3333, 0.1667, 0.0716], ["N", 0.5, 0.5, 0.0716], ["N", 0.6667, 0.8333, 0.0716], ["N", 0.5, 0.0, 0.0716], ["N", 0.6667, 0.3333, 0.0716], ["N", 0.8333, 0.6667, 0.0716], ["N", 0.8333, 0.1667, 0.0716], ["Ga", 0.0, 0.5, 0.1148], ["Ga", 0.1667, 0.8333, 0.1148], ["Ga", 0.0, 0.0, 0.1148], ["Ga", 0.1667, 0.3333, 0.1148], ["Ga", 0.3333, 0.6667, 0.1148], ["Ga", 0.3333, 0.1667, 0.1148], ["Ga", 0.5, 0.5, 0.1148], ["Ga", 0.6667, 0.8333, 0.1148], ["Ga", 0.5, 0.0, 0.1148], ["Ga", 0.6667, 0.3333, 0.1148], ["Ga", 0.8333, 0.6667, 0.1148], ["Ga", 0.8333, 0.1667, 0.1148], ["N", 0.1667, 0.6667, 0.129], ["N", 0.3333, 1.0, 0.129], ["N", 0.1667, 0.1667, 0.129], ["N", 0.3333, 0.5, 0.129], ["N", 0.5, 0.8333, 0.129], ["N", 0.5, 0.3333, 0.129], ["N", 0.6667, 0.6667, 0.129], ["N", 0.8333, 1.0, 0.129], ["N", 0.6667, 0.1667, 0.129], ["N", 0.8333, 0.5, 0.129], ["N", 0.0, 0.8333, 0.129], ["N", 1.0, 0.3333, 0.129], ["Ga", 0.1667, 0.6667, 0.1722], ["Ga", 0.3333, 1.0, 0.1722], ["Ga", 0.1667, 0.1667, 0.1722], ["Ga", 0.3333, 0.5, 0.1722], ["Ga", 0.5, 0.8333, 0.1722], ["Ga", 0.5, 0.3333, 0.1722], ["Ga", 0.6667, 0.6667, 0.1722], ["Ga", 0.8333, 1.0, 0.1722], ["Ga", 0.6667, 0.1667, 0.1722], ["Ga", 0.8333, 0.5, 0.1722], ["Ga", 0.0, 0.8333, 0.1722], ["Ga", 1.0, 0.3333, 0.1722], ["N", 0.0, 0.5, 0.1864], ["N", 0.1667, 0.8333, 0.1864], ["N", 0.0, 0.0, 0.1864], ["N", 0.1667, 0.3333, 0.1864], ["N", 0.3333, 0.6667, 0.1864], ["N", 0.3333, 0.1667, 0.1864], ["N", 0.5, 0.5, 0.1864], ["N", 0.6667, 0.8333, 0.1864], ["N", 0.5, 0.0, 0.1864], ["N", 0.6667, 0.3333, 0.1864], ["N", 0.8333, 0.6667, 0.1864], ["N", 0.8333, 0.1667, 0.1864], ["Ga", 0.0, 0.5, 0.2296], ["Ga", 0.1667, 0.8333, 0.2296], ["Ga", 0.0, 0.0, 0.2296], ["Ga", 0.1667, 0.3333, 0.2296], ["Ga", 0.3333, 0.6667, 0.2296], ["Ga", 0.3333, 0.1667, 0.2296], ["Ga", 0.5, 0.5, 0.2296], ["Ga", 0.6667, 0.8333, 0.2296], ["Ga", 0.5, 0.0, 0.2296], ["Ga", 0.6667, 0.3333, 0.2296], ["Ga", 0.8333, 0.6667, 0.2296], ["Ga", 0.8333, 0.1667, 0.2296], ["N", 0.1667, 0.6667, 0.2438], ["N", 0.3333, 1.0, 0.2438], ["N", 0.1667, 0.1667, 0.2438], ["N", 0.3333, 0.5, 0.2438], ["N", 0.5, 0.8333, 0.2438], ["N", 0.5, 0.3333, 0.2438], ["N", 0.6667, 0.6667, 0.2438], ["N", 0.8333, 1.0, 0.2438], ["N", 0.6667, 0.1667, 0.2438], ["N", 0.8333, 0.5, 0.2438], ["N", 0.0, 0.8333, 0.2438], ["N", 1.0, 0.3333, 0.2438], ["H", 0.3333, 1.0, 0.2663], ["H", 0.1667, 0.1667, 0.2663], ["H", 0.3333, 0.5, 0.2663], ["H", 0.5, 0.8333, 0.2663], ["H", 0.6667, 0.6667, 0.2663], ["H", 0.6667, 0.1667, 0.2663], ["H", 0.8333, 0.5, 0.2663], ["H", 0.0, 0.8333, 0.2663], ["H", 1.0, 0.3333, 0.2663], ["O", 0.6485, 0.7873, 0.9596], ["Ti", 0.5028, 0.6416, 0.9427], ["O", 0.4609, 0.5106, 0.8029], ["O", 0.4814, 0.7715, 0.8422], ["O", 0.2984, 0.1387, 0.6593], ["O", 0.372, 0.7241, 0.7734], ["O", 0.4115, 0.0077, 0.8511], ["O", 0.5731, 0.281, 0.9096], ["O", 0.5293, 0.0528, 0.9599], ["O", 0.1362, 0.4002, 0.7698], ["O", 0.213, 0.477, 0.7078], ["O", 0.1027, 0.024, 0.9051], ["Ti", 0.8236, 0.1876, 0.8787], ["Ti", 0.7008, 0.6427, 0.8954], ["Ti", 0.194, 0.323, 0.7406], ["O", 0.6993, 0.7528, 0.8293], ["O", 0.2012, 0.5577, 0.8118], ["O", 0.8123, 0.1902, 0.958], ["B", 0.01, 0.8173, 0.8078], ["Ti", 0.9656, 0.8166, 0.6899], ["O", 0.4459, 0.1503, 0.706], ["Ti", 0.9324, 0.5491, 0.7406], ["O", 0.7735, 0.3944, 0.7584], ["Ti", 0.0381, 0.3878, 0.6871], ["O", 0.8446, 0.568, 0.9025], ["O", 0.0904, 0.2385, 0.8167], ["Ti", 0.3323, 0.5458, 0.7841], ["Ti", 0.7008, 0.6483, 0.799], ["B", 0.1636, 0.0633, 0.6722], ["O", 0.6361, 0.2857, 0.6592], ["Ti", 0.4749, 0.3056, 0.6853], ["O", 0.5306, 0.8579, 0.7217], ["Ti", 0.4295, 0.0489, 0.8125], ["O", 0.6668, 0.4702, 0.8082], ["O", 0.3775, 0.5041, 0.7477], ["O", 0.3745, 0.6553, 0.6604], ["O", 0.6203, 0.4276, 0.7077], ["O", 0.9195, 0.1484, 0.9074], ["O", 0.2474, 0.5004, 0.8642], ["Ti", 0.1474, 0.1352, 0.797], ["O", 0.6403, 0.5479, 0.9297], ["O", 0.1585, 0.0056, 0.6992], ["O", 0.1745, 0.359, 0.6582], ["O", 0.6779, 0.3522, 0.9605], ["B", 0.7246, 0.2508, 0.6748], ["O", 0.3545, 0.7813, 0.8933], ["O", 0.0021, 0.3386, 0.8582], ["O", 0.5646, 0.2241, 0.8001], ["O", 0.2971, 0.8629, 0.7204], ["O", 0.7663, 0.0408, 0.8542], ["Ti", 0.3357, 0.4768, 0.6803], ["Ti", 0.4351, 0.9696, 0.8888], ["O", 0.8245, 0.8286, 0.9006], ["Ti", 0.7642, 0.3679, 0.8107], ["O", 0.9703, 0.4822, 0.9575], ["O", 0.5322, 0.666, 0.8993], ["Ti", 0.7117, 0.392, 0.8833], ["Ti", 0.192, 0.7158, 0.7954], ["O", 0.3345, 0.1801, 0.9587], ["O", 0.5242, 0.6233, 0.6993], ["O", 0.6674, 0.8688, 0.6606], ["Ti", 0.3992, 0.6684, 0.8737], ["Ti", 0.93, 0.0577, 0.7285], ["O", 0.4499, 0.9547, 0.663], ["Ti", 0.4236, 0.8859, 0.748], ["O", 0.8715, 0.6694, 0.9632], ["Ti", 0.8282, 0.5228, 0.9424], ["O", 0.7614, 0.9525, 0.7917], ["Ti", 0.5268, 0.7835, 0.6853], ["Ti", 0.3165, 0.9623, 0.6873], ["O", 0.8555, 0.7145, 0.6603], ["Ti", 0.9423, 0.9926, 0.9189], ["Ti", 0.6552, 0.181, 0.9364], ["O", 0.6488, 0.5034, 0.8678], ["O", 0.8755, 0.8943, 0.7092], ["O", 0.3188, 0.9125, 0.7848], ["O", 0.1609, 0.8405, 0.6627], ["O", 0.9348, 0.6817, 0.717], ["O", 0.4523, 0.4734, 0.9644], ["O", 0.944, 0.4848, 0.8143], ["O", 0.8877, 0.7216, 0.7945], ["O", 0.0608, 0.1171, 0.758], ["O", 0.5743, 0.996, 0.807], ["Ti", 0.4666, 0.3496, 0.9345], ["O", 0.4594, 0.43, 0.6563], ["O", 0.3653, 0.3601, 0.9099], ["Ti", 0.4628, 0.333, 0.7941], ["O", 0.3369, 0.0171, 0.9114], ["O", 0.0398, 0.0211, 0.6585], ["O", 0.6593, 0.6458, 0.7582], ["O", 0.1084, 0.3213, 0.9606], ["O", 0.8265, 0.2295, 0.6614], ["O", 0.9725, 0.4476, 0.717], ["Ti", 0.6168, 0.2606, 0.7357], ["Ti", 0.7239, 0.0814, 0.7777], ["O", 0.006, 0.0003, 0.9572], ["O", 0.5199, 0.3513, 0.7555], ["O", 0.046, 0.9537, 0.8083], ["O", 0.8219, 0.3224, 0.9087], ["O", 0.325, 0.1594, 0.8126], ["O", 0.7356, 0.3001, 0.8514], ["O", 0.0987, 0.7749, 0.819], ["O", 0.6262, 0.0705, 0.9003], ["O", 0.0337, 0.5012, 0.6599], ["O", 0.7927, 0.0836, 0.7408], ["B", 0.1182, 0.4221, 0.8763], ["O", 0.8454, 0.2455, 0.7975], ["Ti", 0.5445, 0.522, 0.7324], ["Ti", 0.0371, 0.3717, 0.8118], ["Ti", 0.6622, 0.9004, 0.8278], ["O", 0.3475, 0.3412, 0.7067], ["O", 0.1735, 0.8734, 0.9596], ["O", 0.5623, 0.0815, 0.753], ["O", 0.7157, 0.246, 0.7046], ["Ti", 0.2097, 0.0175, 0.937], ["O", 0.2874, 0.2803, 0.7728], ["Ti", 0.9902, 0.3343, 0.9367], ["O", 0.365, 0.6606, 0.9582], ["O", 0.0863, 0.6499, 0.7641], ["O", 0.1034, 0.4295, 0.9058], ["O", 0.0424, 0.225, 0.7098]]}, "structure_after_r2scan": {"lattice_angstrom": [[9.567, 5.524, 0.0], [-9.567, 5.524, 0.0], [0.0, 0.0, 45.239]], "sites_fractional": [["Ga", 0.0061, 0.5011, 0.6208], ["Ga", 0.1664, 0.8323, 0.622], ["Ga", 0.0059, 0.0029, 0.6187], ["Ga", 0.169, 0.3357, 0.6178], ["Ga", 0.3398, 0.6667, 0.6207], ["Ga", 0.3321, 0.1653, 0.6177], ["Ga", 0.5013, 0.4944, 0.618], ["Ga", 0.6709, 0.8372, 0.6206], ["Ga", 0.4951, 0.9946, 0.6219], ["Ga", 0.6674, 0.3283, 0.6192], ["Ga", 0.8375, 0.6707, 0.6211], ["Ga", 0.8334, 0.1718, 0.6215], ["N", 0.1729, 0.6692, 0.6071], ["N", 0.332, 0.9976, 0.6061], ["N", 0.1698, 0.1706, 0.6044], ["N", 0.3375, 0.5016, 0.6049], ["N", 0.5026, 0.8341, 0.6062], ["N", 0.5027, 0.3283, 0.6047], ["N", 0.6681, 0.667, 0.607], ["N", 0.8384, 0.0057, 0.6073], ["N", 0.6635, 0.1596, 0.6062], ["N", 0.8357, 0.4999, 0.6077], ["N", 0.0033, 0.8344, 0.6054], ["N", 0.0, 0.3326, 0.6055], ["Ga", 0.168, 0.6676, 0.5635], ["Ga", 0.3331, 0.9988, 0.5631], ["Ga", 0.167, 0.1673, 0.5619], ["Ga", 0.3338, 0.5009, 0.5623], ["Ga", 0.5001, 0.8337, 0.5632], ["Ga", 0.5004, 0.3323, 0.562], ["Ga", 0.6674, 0.6673, 0.5632], ["Ga", 0.8341, 0.0015, 0.5634], ["Ga", 0.6658, 0.1647, 0.5631], ["Ga", 0.834, 0.5004, 0.5636], ["Ga", 0.001, 0.8333, 0.5628], ["Ga", 0.9994, 0.333, 0.5627], ["N", 0.0, 0.5, 0.5486], ["N", 0.1667, 0.8333, 0.5486], ["N", 0.0, 0.0, 0.5486], ["N", 0.1667, 0.3333, 0.5486], ["N", 0.3333, 0.6667, 0.5486], ["N", 0.3333, 0.1667, 0.5486], ["N", 0.5, 0.5, 0.5486], ["N", 0.6667, 0.8333, 0.5486], ["N", 0.5, 0.0, 0.5486], ["N", 0.6667, 0.3333, 0.5486], ["N", 0.8333, 0.6667, 0.5486], ["N", 0.8333, 0.1667, 0.5486], ["Ga", 0.0, 0.5, 0.5054], ["Ga", 0.1667, 0.8333, 0.5054], ["Ga", 0.0, 0.0, 0.5054], ["Ga", 0.1667, 0.3333, 0.5054], ["Ga", 0.3333, 0.6667, 0.5054], ["Ga", 0.3333, 0.1667, 0.5054], ["Ga", 0.5, 0.5, 0.5054], ["Ga", 0.6667, 0.8333, 0.5054], ["Ga", 0.5, 0.0, 0.5054], ["Ga", 0.6667, 0.3333, 0.5054], ["Ga", 0.8333, 0.6667, 0.5054], ["Ga", 0.8333, 0.1667, 0.5054], ["N", 0.1667, 0.6667, 0.4912], ["N", 0.3333, 1.0, 0.4912], ["N", 0.1667, 0.1667, 0.4912], ["N", 0.3333, 0.5, 0.4912], ["N", 0.5, 0.8333, 0.4912], ["N", 0.5, 0.3333, 0.4912], ["N", 0.6667, 0.6667, 0.4912], ["N", 0.8333, 1.0, 0.4912], ["N", 0.6667, 0.1667, 0.4912], ["N", 0.8333, 0.5, 0.4912], ["N", 0.0, 0.8333, 0.4912], ["N", 1.0, 0.3333, 0.4912], ["Ga", 0.1667, 0.6667, 0.448], ["Ga", 0.3333, 1.0, 0.448], ["Ga", 0.1667, 0.1667, 0.448], ["Ga", 0.3333, 0.5, 0.448], ["Ga", 0.5, 0.8333, 0.448], ["Ga", 0.5, 0.3333, 0.448], ["Ga", 0.6667, 0.6667, 0.448], ["Ga", 0.8333, 1.0, 0.448], ["Ga", 0.6667, 0.1667, 0.448], ["Ga", 0.8333, 0.5, 0.448], ["Ga", 0.0, 0.8333, 0.448], ["Ga", 1.0, 0.3333, 0.448], ["N", 0.0, 0.5, 0.4338], ["N", 0.1667, 0.8333, 0.4338], ["N", 0.0, 0.0, 0.4338], ["N", 0.1667, 0.3333, 0.4338], ["N", 0.3333, 0.6667, 0.4338], ["N", 0.3333, 0.1667, 0.4338], ["N", 0.5, 0.5, 0.4338], ["N", 0.6667, 0.8333, 0.4338], ["N", 0.5, 0.0, 0.4338], ["N", 0.6667, 0.3333, 0.4338], ["N", 0.8333, 0.6667, 0.4338], ["N", 0.8333, 0.1667, 0.4338], ["Ga", 0.0, 0.5, 0.3906], ["Ga", 0.1667, 0.8333, 0.3906], ["Ga", 0.0, 0.0, 0.3906], ["Ga", 0.1667, 0.3333, 0.3906], ["Ga", 0.3333, 0.6667, 0.3906], ["Ga", 0.3333, 0.1667, 0.3906], ["Ga", 0.5, 0.5, 0.3906], ["Ga", 0.6667, 0.8333, 0.3906], ["Ga", 0.5, 0.0, 0.3906], ["Ga", 0.6667, 0.3333, 0.3906], ["Ga", 0.8333, 0.6667, 0.3906], ["Ga", 0.8333, 0.1667, 0.3906], ["N", 0.1667, 0.6667, 0.3764], ["N", 0.3333, 1.0, 0.3764], ["N", 0.1667, 0.1667, 0.3764], ["N", 0.3333, 0.5, 0.3764], ["N", 0.5, 0.8333, 0.3764], ["N", 0.5, 0.3333, 0.3764], ["N", 0.6667, 0.6667, 0.3764], ["N", 0.8333, 1.0, 0.3764], ["N", 0.6667, 0.1667, 0.3764], ["N", 0.8333, 0.5, 0.3764], ["N", 0.0, 0.8333, 0.3764], ["N", 1.0, 0.3333, 0.3764], ["H", 0.3333, 1.0, 0.3539], ["H", 0.1667, 0.1667, 0.3539], ["H", 0.3333, 0.5, 0.3539], ["H", 0.5, 0.8333, 0.3539], ["H", 0.6667, 0.6667, 0.3539], ["H", 0.6667, 0.1667, 0.3539], ["H", 0.8333, 0.5, 0.3539], ["H", 0.0, 0.8333, 0.3539], ["H", 1.0, 0.3333, 0.3539], ["Ga", 0.9972, 0.4987, 0.9996], ["Ga", 0.1646, 0.8359, 0.9993], ["Ga", 0.9987, 0.0001, 0.9984], ["Ga", 0.1619, 0.3328, 1.0], ["Ga", 0.3338, 0.6662, 0.998], ["Ga", 0.3327, 0.1675, 0.0003], ["Ga", 0.4939, 0.4968, 0.0033], ["Ga", 0.6635, 0.8302, 0.9992], ["Ga", 0.4998, 0.0033, 0.9999], ["Ga", 0.6673, 0.3347, 0.002], ["Ga", 0.834, 0.6687, 0.0024], ["Ga", 0.829, 0.1686, 0.9994], ["N", 0.1662, 0.6676, 0.012], ["N", 0.3326, 0.001, 0.0141], ["N", 0.1648, 0.1668, 0.0135], ["N", 0.3264, 0.4991, 0.0151], ["N", 0.4988, 0.835, 0.0132], ["N", 0.4989, 0.3315, 0.0149], ["N", 0.6646, 0.6649, 0.0149], ["N", 0.831, 0.0003, 0.0122], ["N", 0.6655, 0.1678, 0.0152], ["N", 0.834, 0.5009, 0.0154], ["N", 0.9999, 0.837, 0.0147], ["N", 0.9951, 0.3331, 0.0147], ["Ga", 0.1669, 0.6668, 0.0563], ["Ga", 0.3335, 0.0002, 0.0571], ["Ga", 0.1662, 0.1667, 0.0569], ["Ga", 0.3313, 0.4999, 0.0577], ["Ga", 0.4997, 0.8335, 0.0567], ["Ga", 0.4997, 0.3325, 0.0579], ["Ga", 0.6668, 0.6669, 0.0578], ["Ga", 0.8333, 0.0002, 0.0564], ["Ga", 0.6668, 0.1665, 0.0577], ["Ga", 0.8339, 0.4999, 0.0579], ["Ga", 0.0007, 0.8347, 0.0574], ["Ga", 0.9991, 0.3333, 0.0573], ["N", 0.0, 0.5, 0.0716], ["N", 0.1667, 0.8333, 0.0716], ["N", 0.0, 0.0, 0.0716], ["N", 0.1667, 0.3333, 0.0716], ["N", 0.3333, 0.6667, 0.0716], ["N", 0.3333, 0.1667, 0.0716], ["N", 0.5, 0.5, 0.0716], ["N", 0.6667, 0.8333, 0.0716], ["N", 0.5, 0.0, 0.0716], ["N", 0.6667, 0.3333, 0.0716], ["N", 0.8333, 0.6667, 0.0716], ["N", 0.8333, 0.1667, 0.0716], ["Ga", 0.0, 0.5, 0.1148], ["Ga", 0.1667, 0.8333, 0.1148], ["Ga", 0.0, 0.0, 0.1148], ["Ga", 0.1667, 0.3333, 0.1148], ["Ga", 0.3333, 0.6667, 0.1148], ["Ga", 0.3333, 0.1667, 0.1148], ["Ga", 0.5, 0.5, 0.1148], ["Ga", 0.6667, 0.8333, 0.1148], ["Ga", 0.5, 0.0, 0.1148], ["Ga", 0.6667, 0.3333, 0.1148], ["Ga", 0.8333, 0.6667, 0.1148], ["Ga", 0.8333, 0.1667, 0.1148], ["N", 0.1667, 0.6667, 0.129], ["N", 0.3333, 1.0, 0.129], ["N", 0.1667, 0.1667, 0.129], ["N", 0.3333, 0.5, 0.129], ["N", 0.5, 0.8333, 0.129], ["N", 0.5, 0.3333, 0.129], ["N", 0.6667, 0.6667, 0.129], ["N", 0.8333, 1.0, 0.129], ["N", 0.6667, 0.1667, 0.129], ["N", 0.8333, 0.5, 0.129], ["N", 0.0, 0.8333, 0.129], ["N", 1.0, 0.3333, 0.129], ["Ga", 0.1667, 0.6667, 0.1722], ["Ga", 0.3333, 1.0, 0.1722], ["Ga", 0.1667, 0.1667, 0.1722], ["Ga", 0.3333, 0.5, 0.1722], ["Ga", 0.5, 0.8333, 0.1722], ["Ga", 0.5, 0.3333, 0.1722], ["Ga", 0.6667, 0.6667, 0.1722], ["Ga", 0.8333, 1.0, 0.1722], ["Ga", 0.6667, 0.1667, 0.1722], ["Ga", 0.8333, 0.5, 0.1722], ["Ga", 0.0, 0.8333, 0.1722], ["Ga", 1.0, 0.3333, 0.1722], ["N", 0.0, 0.5, 0.1864], ["N", 0.1667, 0.8333, 0.1864], ["N", 0.0, 0.0, 0.1864], ["N", 0.1667, 0.3333, 0.1864], ["N", 0.3333, 0.6667, 0.1864], ["N", 0.3333, 0.1667, 0.1864], ["N", 0.5, 0.5, 0.1864], ["N", 0.6667, 0.8333, 0.1864], ["N", 0.5, 0.0, 0.1864], ["N", 0.6667, 0.3333, 0.1864], ["N", 0.8333, 0.6667, 0.1864], ["N", 0.8333, 0.1667, 0.1864], ["Ga", 0.0, 0.5, 0.2296], ["Ga", 0.1667, 0.8333, 0.2296], ["Ga", 0.0, 0.0, 0.2296], ["Ga", 0.1667, 0.3333, 0.2296], ["Ga", 0.3333, 0.6667, 0.2296], ["Ga", 0.3333, 0.1667, 0.2296], ["Ga", 0.5, 0.5, 0.2296], ["Ga", 0.6667, 0.8333, 0.2296], ["Ga", 0.5, 0.0, 0.2296], ["Ga", 0.6667, 0.3333, 0.2296], ["Ga", 0.8333, 0.6667, 0.2296], ["Ga", 0.8333, 0.1667, 0.2296], ["N", 0.1667, 0.6667, 0.2438], ["N", 0.3333, 1.0, 0.2438], ["N", 0.1667, 0.1667, 0.2438], ["N", 0.3333, 0.5, 0.2438], ["N", 0.5, 0.8333, 0.2438], ["N", 0.5, 0.3333, 0.2438], ["N", 0.6667, 0.6667, 0.2438], ["N", 0.8333, 1.0, 0.2438], ["N", 0.6667, 0.1667, 0.2438], ["N", 0.8333, 0.5, 0.2438], ["N", 0.0, 0.8333, 0.2438], ["N", 1.0, 0.3333, 0.2438], ["H", 0.3333, 1.0, 0.2663], ["H", 0.1667, 0.1667, 0.2663], ["H", 0.3333, 0.5, 0.2663], ["H", 0.5, 0.8333, 0.2663], ["H", 0.6667, 0.6667, 0.2663], ["H", 0.6667, 0.1667, 0.2663], ["H", 0.8333, 0.5, 0.2663], ["H", 0.0, 0.8333, 0.2663], ["H", 1.0, 0.3333, 0.2663], ["O", 0.6489, 0.7864, 0.9595], ["Ti", 0.5037, 0.6423, 0.9423], ["O", 0.5105, 0.5388, 0.8064], ["O", 0.4815, 0.75, 0.8394], ["O", 0.3062, 0.1428, 0.6594], ["O", 0.3918, 0.7269, 0.7735], ["O", 0.4164, 0.0155, 0.8499], ["O", 0.5717, 0.2767, 0.9102], ["O", 0.5265, 0.0497, 0.9603], ["O", 0.0924, 0.3662, 0.7641], ["O", 0.2217, 0.4757, 0.7079], ["O", 0.0987, 0.0159, 0.9049], ["Ti", 0.8291, 0.1845, 0.8787], ["Ti", 0.6962, 0.6365, 0.8939], ["Ti", 0.2049, 0.336, 0.7407], ["O", 0.7263, 0.7517, 0.8349], ["O", 0.2166, 0.5383, 0.8071], ["O", 0.8104, 0.1871, 0.9586], ["B", 0.0404, 0.8204, 0.8071], ["Ti", 0.9803, 0.8111, 0.6884], ["O", 0.4522, 0.1499, 0.7068], ["Ti", 0.9465, 0.5465, 0.7399], ["O", 0.7808, 0.3953, 0.7563], ["Ti", 0.0461, 0.3829, 0.6865], ["O", 0.8389, 0.5613, 0.902], ["O", 0.0687, 0.2109, 0.8151], ["Ti", 0.374, 0.5515, 0.7873], ["Ti", 0.7278, 0.6598, 0.8014], ["B", 0.1715, 0.0651, 0.6721], ["O", 0.6434, 0.2872, 0.66], ["Ti", 0.4852, 0.3062, 0.6858], ["O", 0.5455, 0.8584, 0.7216], ["Ti", 0.4451, 0.0474, 0.8111], ["O", 0.6939, 0.4764, 0.8084], ["O", 0.3899, 0.5138, 0.7478], ["O", 0.385, 0.6561, 0.661], ["O", 0.6302, 0.4236, 0.7093], ["O", 0.919, 0.1443, 0.9093], ["O", 0.2406, 0.4975, 0.8638], ["Ti", 0.1667, 0.1429, 0.7967], ["O", 0.633, 0.5442, 0.928], ["O", 0.1685, 0.0097, 0.6993], ["O", 0.1849, 0.3585, 0.6583], ["O", 0.6785, 0.3504, 0.9606], ["B", 0.7301, 0.2482, 0.6753], ["O", 0.3561, 0.7837, 0.8903], ["O", 0.9994, 0.3211, 0.8605], ["O", 0.5805, 0.2283, 0.7998], ["O", 0.3077, 0.8623, 0.7199], ["O", 0.7655, 0.0288, 0.856], ["Ti", 0.3464, 0.4769, 0.6799], ["Ti", 0.4349, 0.9726, 0.8879], ["O", 0.8195, 0.8204, 0.9023], ["Ti", 0.7737, 0.3587, 0.8124], ["O", 0.9699, 0.4781, 0.9578], ["O", 0.5269, 0.6625, 0.8986], ["Ti", 0.7088, 0.3856, 0.8835], ["Ti", 0.213, 0.7072, 0.7939], ["O", 0.3327, 0.1768, 0.9587], ["O", 0.5376, 0.622, 0.6994], ["O", 0.6773, 0.8697, 0.6606], ["Ti", 0.3954, 0.6628, 0.8728], ["Ti", 0.9663, 0.056, 0.7284], ["O", 0.4535, 0.9624, 0.6623], ["Ti", 0.4338, 0.8831, 0.7477], ["O", 0.8638, 0.6612, 0.9627], ["Ti", 0.8294, 0.5163, 0.9421], ["O", 0.7452, 0.9143, 0.7926], ["Ti", 0.5408, 0.7806, 0.686], ["Ti", 0.3252, 0.966, 0.6878], ["O", 0.8604, 0.708, 0.6604], ["Ti", 0.9404, 0.9869, 0.9193], ["Ti", 0.6536, 0.1758, 0.9366], ["O", 0.6401, 0.4884, 0.8673], ["O", 0.895, 0.8908, 0.7095], ["O", 0.334, 0.9101, 0.7834], ["O", 0.162, 0.8408, 0.6631], ["O", 0.954, 0.6792, 0.716], ["O", 0.4524, 0.4734, 0.9638], ["O", 0.9584, 0.4698, 0.8124], ["O", 0.9125, 0.729, 0.795], ["O", 0.1202, 0.1328, 0.7552], ["O", 0.584, 0.9927, 0.809], ["Ti", 0.4627, 0.3463, 0.9338], ["O", 0.4704, 0.4322, 0.6567], ["O", 0.3581, 0.3501, 0.909], ["Ti", 0.4869, 0.3464, 0.7959], ["O", 0.3353, 0.0154, 0.9112], ["O", 0.0473, 0.0204, 0.6584], ["O", 0.6748, 0.6385, 0.759], ["O", 0.1075, 0.3163, 0.9611], ["O", 0.8319, 0.2283, 0.6615], ["O", 0.9766, 0.4387, 0.7162], ["Ti", 0.6269, 0.2593, 0.7365], ["Ti", 0.7274, 0.0602, 0.7778], ["O", 0.0077, 0.9979, 0.9574], ["O", 0.5131, 0.3426, 0.7569], ["O", 0.0811, 0.9584, 0.8063], ["O", 0.8215, 0.3168, 0.9094], ["O", 0.3445, 0.1683, 0.8094], ["O", 0.743, 0.295, 0.8522], ["O", 0.1225, 0.7693, 0.8181], ["O", 0.6214, 0.0663, 0.901], ["O", 0.0414, 0.4986, 0.6599], ["O", 0.8286, 0.0698, 0.7449], ["B", 0.1145, 0.4141, 0.877], ["O", 0.838, 0.2269, 0.797], ["Ti", 0.5559, 0.5222, 0.7332], ["Ti", 0.0396, 0.3547, 0.8042], ["Ti", 0.6672, 0.8852, 0.8301], ["O", 0.3623, 0.3467, 0.7072], ["O", 0.1721, 0.8698, 0.9596], ["O", 0.5806, 0.077, 0.7538], ["O", 0.7189, 0.2368, 0.705], ["Ti", 0.2072, 0.0139, 0.9371], ["O", 0.3005, 0.3419, 0.7847], ["Ti", 0.9892, 0.3278, 0.9369], ["O", 0.3654, 0.6596, 0.9582], ["O", 0.1036, 0.645, 0.7631], ["O", 0.1046, 0.427, 0.9066], ["O", 0.0549, 0.223, 0.7091]]}, "definitions": "The barrier for holes is the channel's valence edge less the insulator's, and that for electrons is the insulator's conduction edge less the channel's. By our own rule, the glass's valence edge passes over one filled level for every 20 anions, which in oxides usually puts it 0.2 to 0.7 eV under the highest, and with nitrogen can put it further. Its conduction edge passes over up to as many empty levels that are spread over fewer than ten atoms.", "run_times": ["r²SCAN and HSE06 on the channel's crystal (4 atoms): 11 s on 16 vCPUs (Intel Xeon).", "melt, quench and vibrations of the glass with PET-MAD, 6 runs (106 atoms): 2,119 to 2,227 s each on 4 vCPUs (AMD EPYC).", "r²SCAN relaxation of the glass in the DFT code, 6 runs (106 atoms): 169 to 763 s each on 16 vCPUs (AMD EPYC, Intel Xeon).", "levels of the glass in the DFT code, once with HSE06 and twice with dielectric-dependent PBE0, 6 runs (106 atoms): 281 to 658 s each on 16 vCPUs (AMD EPYC, Intel Xeon).", "melt and quench of the insulator on the channel with PET-MAD, 10 runs (289 atoms): 703 to 2,804 s each on 16 vCPUs (AMD EPYC, Intel Xeon).", "r²SCAN relaxation of the stack in the DFT code, 10 runs (379 atoms): 392 to 1,318 s each on 16 vCPUs (AMD EPYC, Intel Xeon)."]}